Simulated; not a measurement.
{"series": "The cleavage of D0a Cu3Ge", "what_changes": "the plane", "about": "These values are gathered from the members' own records, and the series may have further members that aren't given here. A pair of members is compared in the methods that have both. The methods disagree on it if two put it in opposite orders, each by more than any stated margin, and it's otherwise too close to tell if one is within that margin. Signs are counted likewise. A percentage is null where the mean size is within the margin. Agreement between methods doesn't show that they're right.", "quantities": [{"quantity": "the lowest relaxed work of separation, in J/m²", "methods_and_checks": ["The work of separation is the energy to part the crystal at a cut, per unit area, and so is the sum of the two new faces' energies. The rigid one moves the two sides apart with no atom relaxed, and the traction is its slope with the opening. r²SCAN relaxed a member in VASP 6.6.1 (a patched build), and any other functional is a single point on its structures, strained to its own lattice but for HSE06 and r²SCAN+rVV10. The main method missed its check against published measurements, most of them taken from abstracts or at second hand: Griffith's toughness was off by 64% (1.3 MPa√m) at the median of 12 measured planes of metallic crystals, and too low in 9, as plastic flow adds to the real one, and the order was right in 60% of the pairs whose measurements differ by over 30%. The plane of lowest toughness was one that is seen to cleave most readily in 36 of 47 crystals."], "members": [{"member": "(0 0 1)", "r2SCAN": 2.06, "PBEsol": 2.29, "RPBE": 1.446, "r2SCAN+rVV10": 2.63}, {"member": "(0 1 0)", "r2SCAN": 2.23, "PBEsol": 2.41, "RPBE": 1.56, "r2SCAN+rVV10": 2.81}], "agreement": {"margin": 0.03, "all methods": {"on_each_member's_sign": {"agree": 2, "disagree": 0}, "on_each_pair's_order": {"agree": 1, "disagree": 0}}, "PBEsol against r2SCAN": {"on_each_member's_sign": {"agree": 2, "disagree": 0}, "on_each_pair's_order": {"agree": 1, "disagree": 0}, "mean_difference": 0.205, "mean_absolute_difference_as_percent_of_the_mean_size": 9.6, "mean_absolute_difference_in_changes_between_members_as_percent_of_their_mean_size": 29.4}, "RPBE against r2SCAN": {"on_each_member's_sign": {"agree": 2, "disagree": 0}, "on_each_pair's_order": {"agree": 1, "disagree": 0}, "mean_difference": -0.642, "mean_absolute_difference_as_percent_of_the_mean_size": 29.9, "mean_absolute_difference_in_changes_between_members_as_percent_of_their_mean_size": 32.9}, "r2SCAN+rVV10 against r2SCAN": {"on_each_member's_sign": {"agree": 2, "disagree": 0}, "on_each_pair's_order": {"agree": 1, "disagree": 0}, "mean_difference": 0.575, "mean_absolute_difference_as_percent_of_the_mean_size": 26.8, "mean_absolute_difference_in_changes_between_members_as_percent_of_their_mean_size": 5.9}}}, {"quantity": "the rigid work of separation, in J/m²", "methods_and_checks": ["The work of separation is the energy to part the crystal at a cut, per unit area, and so is the sum of the two new faces' energies. The rigid one moves the two sides apart with no atom relaxed, and the traction is its slope with the opening. r²SCAN relaxed a member in VASP 6.6.1 (a patched build), and any other functional is a single point on its structures, strained to its own lattice but for HSE06 and r²SCAN+rVV10. The main method missed its check against published measurements, most of them taken from abstracts or at second hand: Griffith's toughness was off by 64% (1.3 MPa√m) at the median of 12 measured planes of metallic crystals, and too low in 9, as plastic flow adds to the real one, and the order was right in 60% of the pairs whose measurements differ by over 30%. The plane of lowest toughness was one that is seen to cleave most readily in 36 of 47 crystals."], "members": [{"member": "(0 0 1)", "r2SCAN": 2.14, "PBEsol": 2.37, "RPBE": 1.512, "r2SCAN+rVV10": 2.72}, {"member": "(0 1 0)", "r2SCAN": 2.3, "PBEsol": 2.47, "RPBE": 1.607, "r2SCAN+rVV10": 2.87}], "agreement": {"margin": 0.03, "all methods": {"on_each_member's_sign": {"agree": 2, "disagree": 0}, "on_each_pair's_order": {"agree": 1, "disagree": 0}}, "PBEsol against r2SCAN": {"on_each_member's_sign": {"agree": 2, "disagree": 0}, "on_each_pair's_order": {"agree": 1, "disagree": 0}, "mean_difference": 0.2, "mean_absolute_difference_as_percent_of_the_mean_size": 9.0, "mean_absolute_difference_in_changes_between_members_as_percent_of_their_mean_size": 37.5}, "RPBE against r2SCAN": {"on_each_member's_sign": {"agree": 2, "disagree": 0}, "on_each_pair's_order": {"agree": 1, "disagree": 0}, "mean_difference": -0.66, "mean_absolute_difference_as_percent_of_the_mean_size": 29.8, "mean_absolute_difference_in_changes_between_members_as_percent_of_their_mean_size": 40.6}, "r2SCAN+rVV10 against r2SCAN": {"on_each_member's_sign": {"agree": 2, "disagree": 0}, "on_each_pair's_order": {"agree": 1, "disagree": 0}, "mean_difference": 0.575, "mean_absolute_difference_as_percent_of_the_mean_size": 25.9, "mean_absolute_difference_in_changes_between_members_as_percent_of_their_mean_size": 6.2}}}, {"quantity": "the peak of the rigid traction, in GPa", "methods_and_checks": ["The work of separation is the energy to part the crystal at a cut, per unit area, and so is the sum of the two new faces' energies. The rigid one moves the two sides apart with no atom relaxed, and the traction is its slope with the opening. r²SCAN relaxed a member in VASP 6.6.1 (a patched build), and any other functional is a single point on its structures, strained to its own lattice but for HSE06 and r²SCAN+rVV10. The main method missed its check against published measurements, most of them taken from abstracts or at second hand: Griffith's toughness was off by 64% (1.3 MPa√m) at the median of 12 measured planes of metallic crystals, and too low in 9, as plastic flow adds to the real one, and the order was right in 60% of the pairs whose measurements differ by over 30%. The plane of lowest toughness was one that is seen to cleave most readily in 36 of 47 crystals."], "members": [{"member": "(0 0 1)", "r2SCAN": 14.6, "PBEsol": 16.5, "RPBE": 11.9, "r2SCAN+rVV10": 16.1}, {"member": "(0 1 0)", "r2SCAN": 18.0, "PBEsol": 19.4, "RPBE": 14.2, "r2SCAN+rVV10": 19.7}], "agreement": {"margin": 0.3, "all methods": {"on_each_member's_sign": {"agree": 2, "disagree": 0}, "on_each_pair's_order": {"agree": 1, "disagree": 0}}, "PBEsol against r2SCAN": {"on_each_member's_sign": {"agree": 2, "disagree": 0}, "on_each_pair's_order": {"agree": 1, "disagree": 0}, "mean_difference": 1.65, "mean_absolute_difference_as_percent_of_the_mean_size": 10.1, "mean_absolute_difference_in_changes_between_members_as_percent_of_their_mean_size": 14.7}, "RPBE against r2SCAN": {"on_each_member's_sign": {"agree": 2, "disagree": 0}, "on_each_pair's_order": {"agree": 1, "disagree": 0}, "mean_difference": -3.25, "mean_absolute_difference_as_percent_of_the_mean_size": 19.9, "mean_absolute_difference_in_changes_between_members_as_percent_of_their_mean_size": 32.4}, "r2SCAN+rVV10 against r2SCAN": {"on_each_member's_sign": {"agree": 2, "disagree": 0}, "on_each_pair's_order": {"agree": 1, "disagree": 0}, "mean_difference": 1.6, "mean_absolute_difference_as_percent_of_the_mean_size": 9.8, "mean_absolute_difference_in_changes_between_members_as_percent_of_their_mean_size": 5.9}}}, {"quantity": "Griffith's toughness at its least, in MPa√m", "methods_and_checks": ["The work of separation is the energy to part the crystal at a cut, per unit area, and so is the sum of the two new faces' energies. The rigid one moves the two sides apart with no atom relaxed, and the traction is its slope with the opening. r²SCAN relaxed a member in VASP 6.6.1 (a patched build), and any other functional is a single point on its structures, strained to its own lattice but for HSE06 and r²SCAN+rVV10. The main method missed its check against published measurements, most of them taken from abstracts or at second hand: Griffith's toughness was off by 64% (1.3 MPa√m) at the median of 12 measured planes of metallic crystals, and too low in 9, as plastic flow adds to the real one, and the order was right in 60% of the pairs whose measurements differ by over 30%. The plane of lowest toughness was one that is seen to cleave most readily in 36 of 47 crystals."], "members": [{"member": "(0 0 1)", "r2SCAN": 0.56}, {"member": "(0 1 0)", "r2SCAN": 0.6}]}]}